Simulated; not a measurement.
{"formula": "CdTe", "space_group": "F-43m", "property": "relaxed structure and ground state", "method": {"name": "revPBE+D3", "program": "dft", "in_general": "The crystal is relaxed with density functional theory in a plane-wave PAW code, using revPBE+D3, with spin. That is revPBE, a GGA functional, with the D3(BJ) correction for dispersion forces. DFT starts from a learned potential's guess (PET-MAD or PET-OMat) where that lies near the starting structure, and from the starting structure too where the guess goes far. A few collinear magnetic orders are tried wherever a moment survives, and the relaxation keeps the starting symmetry unless such an order lowers it. All this is at 0 K, for perfectly ordered crystals, without zero-point energy, spin–orbit coupling or a Hubbard U.", "caveats": ["Spin–orbit coupling, which is left out, may narrow this gap. In our tests on 257 tellurides, pooled over methods from PBE and r²SCAN to hybrids and G₀W₀, it took 0.2 eV off the gap in the median, and up to 0.6."]}, "values": {"volume_Å3_per_atom": 34.13, "density_g_per_cm3": 5.84, "formation_energy_eV_per_atom": -0.291, "band_gap_eV": 0.88, "least_direct_gap_eV": 0.88, "magnetic_order": "none"}, "structure": {"cell": {"a": 6.488}, "sites": [["Cd", "4a", 0, 0, 0], ["Te", "4c", 0.25, 0.25, 0.25]], "relaxed_in": "revPBE+D3", "starting_structure": "a measured one from the Crystallography Open Database", "before_relaxation": {"space_group": "F-43m", "cell": {"a": 6.48}, "sites": [["Cd", "4a", 0, 0, 0], ["Te", "4c", 0.25, 0.25, 0.25]]}}, "measured": ["Measured at an unlisted temperature: a = 6.480 Å (Wyckoff, Crystal Structures, volume 1, 1963; COD 9008840). The relaxed volume is 0.4% larger."], "notes_on_the_results": {"notes": ["Relaxed CdTe: space group F-43m, 2 atoms in the primitive cell, 34.13 Å³ per atom, 5.84 g/cm³", "Neighbours: Cd has 4 Te at 2.81 Å [CdTe₄ tetrahedron]. Te has 4 Cd at 2.81 Å.", "Formation energy: −0.291 eV per atom, from hcp Cd (space group P6_3/mmc) and trigonal Te (space group P3_121).", "Magnetism: no moments survive from a start with parallel spins.", "Band gap (revPBE+D3): 0.88 eV, direct, at Γ. Spin–orbit coupling, which is left out, may narrow this gap. In our tests on 257 tellurides, pooled over methods from PBE and r²SCAN to hybrids and G₀W₀, it took 0.2 eV off the gap in the median, and up to 0.6."]}, "run_times": {"this_calculation": ["revPBE+D3 single point, 3 runs (2 atoms): from 1 s (8×8×8 k-mesh) to 4 s (5×5×5 k-mesh, spin-polarised) on 4 vCPUs (Intel Xeon), summing to 7 s.", "revPBE+D3 relaxation (2 atoms, 7×7×7 k-mesh, 5 steps): 6 s on 4 vCPUs (Intel Xeon).", "revPBE+D3 single point with band energies, 2 runs (2 atoms, 7×7×7 k-mesh): 1 s (bands at 2 k-points) and 2 s (bands at 72 k-points) on 4 vCPUs (Intel Xeon).", "s-dftd3, D3 dispersion energies at several volumes (2 atoms): 1 s on 4 vCPUs (AMD EPYC).", "Together these used 68 vCPU-seconds."]}}